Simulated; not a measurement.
{"title": "The residual resistivity of CoSi2 (fluorite) with H between the sites, 2.9 for each 100 of all its sites", "composition, at.%": {"Co": 32.4, "Si": 64.8, "H": 2.8}, "the perfect crystal": "CoSi2 (fluorite), Fm-3m (225)", "series": ["The residual resistivity of CoSi2 (fluorite) with H between the sites", "The residual resistivity of CoSi2 (fluorite) with defects, about 3 for each 100 of all the crystal's sites", "The residual resistivity of conductors with H between the sites, about 3 for each 100 of all the crystal's sites"], "method": "The Kubo–Greenwood formula, summed by our own script on the levels and velocities of plane-wave PAW DFT in VASP 6.6.1, in r²SCAN, PBEsol and LDA, all on structures that PBEsol relaxed at 400 eV on 2×2×2 k-points. Each method has one self-consistent run on each cell, on 8 other inequivalent k-points, at 400 eV, with a Gaussian smearing of 0.1 eV and the PBE PAW datasets H, Si and Co. These cells have no spin, since PBEsol, begun with parallel moments, had kept none over 0.15 μB by the end of its relaxation, though its iterations can lose weak ones. A periodic cell conducts perfectly by itself, so each one's conductivity, as a mean over directions, was summed with an added scattering rate η of 0.1 to 0.5 eV (a Lorentzian's half width), and fitted to 1/(ρ + aη) + cη. The result is the cells' mean ρ, and the extrapolation is our own. The atoms are at rest, so it leaves out phonons, as well as grain boundaries, surfaces, spin–orbit coupling and localisation beyond the cell.", "structures found by": "Three supercells of different shapes each had 69 Co and 138 Si sites. In each, 6 H atoms were put at random, but at least 2.1 Å apart, on images of one place. That place is the lowest that the learned potential PET-MAD found for a lone one, by relaxing it from 5 holes and points between neighbours. Each cell was shaken and relaxed on PET-MAD, and PBEsol then relaxed its atoms and its cell. The disorder is frozen in, and wasn't annealed. We didn't calculate whether the crystal would hold so much, or would hold it in this form, so a real film may instead have other defects, clusters or a second phase.", "our tests": "We compared about 680 of our results with about 3 defects for each 100 sites, in PBEsol, with the dilute limit by another method and program, which they needn't match exactly. In hosts with ample carriers, about 530 defects with no spin gave a median of 0.99 times that limit, with four fifths between 0.78 and 1.22 times, and all between 0.3 and 2.5. Another 70 weak scatterers, whose limit is under 5 µΩ·cm, gave 0.8 to 2.3 times, and 34 that were run with spin 0.2 to 1.9. In semimetals and other hosts with few carriers, 46 gave 0.1 to 3.3 times. That leaves out the cases that we call unresolved and ten whose guests lay in another place, and no larger amount was compared. The functionals share these errors, so their spread is no bound on them.", "lab check": "This method narrowly passed its lab check on crystals. r²SCAN (or PBEsol, for three with moments) was off by a factor of 1.32 on average, where our limit for passing is 1.35, against the measured residual resistivities of 21 crystals with 2 to 26% of vacancies or solutes. It gave 0.6 to 1.3 times the measured value, but 3.5 times for one nitride whose perfect crystal is unstable. It put in the right order all ten pairs that differ only in amount, and whose measured values differ by over 20%. None had interstitials or exchanged atoms, and none was of NiAl, TiN, Ru, Mo, Rh or Ir.", "doubts": ["Some of these results are doubtful; see the notes after them."], "results": {"r²SCAN": {"the same for the perfect crystal, which should give zero, µΩ·cm": 0.3, "states at the Fermi level, per eV and atom": 0.28, "the perfect crystal's states there": 0.31}}, "the methods' range, as % of their mean": 5, "the resistivity over the number of defects for each 100 of all the sites, µΩ·cm": {"r²SCAN": 1.5}, "each element's rough share of the states at the Fermi level within the atoms' spheres, in r²SCAN, %": {"Co": 78, "Si": 22, "H": 0}, "the first cell": {"vectors, Å": [[5.336, -8.026, 7.994], [-10.641, -8.003, -2.662], [7.955, -7.989, -10.588]], "atoms, Å": [["H", 2.61, -21.37, -4.2], ["H", -2.64, -16.03, 1.1], ["H", 2.68, -4.27, 0.01], ["H", -6.93, -8.12, -2.73], ["H", 7.97, -18.78, -3.66], ["H", -5.28, -5.18, -1.58], ["Si", 1.32, -14.68, -9.28], ["Si", 3.96, -11.99, -6.62], ["Si", 3.97, -12.0, -9.29], ["Si", 6.61, -9.33, -6.6], ["Si", 6.65, -9.34, -9.25], ["Si", -1.37, -14.67, -9.3], ["Si", 1.31, -17.32, -6.6], ["Si", 3.96, -14.64, -3.94], ["Si", 3.97, -14.65, -6.61], ["Si", 6.62, -11.99, -3.94], ["Si", 6.62, -12.01, -6.6], ["Si", -1.36, -17.32, -6.6], ["Si", -1.35, -17.36, -9.24], ["Si", 1.3, -14.65, -6.62], ["Si", 3.96, -17.3, -3.94], ["Si", 6.62, -14.66, -1.28], ["Si", 6.64, -14.65, -3.93], ["Si", 9.28, -11.99, -1.28], ["Si", 9.29, -12.01, -3.92], ["Si", 1.3, -17.3, -3.94], ["Si", 6.64, -17.34, -1.28], ["Si", 3.96, -6.67, -6.63], ["Si", 9.29, -14.68, -1.26], ["Si", 1.32, -20.02, -1.32], ["Si", 1.25, -19.93, -3.96], ["Si", 3.96, -17.32, -1.28], ["Si", -1.36, -12.01, -9.31], ["Si", 1.31, -9.33, -6.63], ["Si", -1.33, -14.67, -6.64], ["Si", 1.31, -11.99, -3.96], ["Si", 1.31, -12.01, -6.63], ["Si", 3.97, -9.33, -3.96], ["Si", 3.96, -9.36, -6.62], ["Si", -4.01, -14.67, -6.63], ["Si", -4.0, -14.68, -9.31], ["Si", -1.34, -12.0, -6.64], ["Si", 1.31, -14.66, -3.95], ["Si", 3.98, -11.99, -1.29], ["Si", 3.97, -12.01, -3.95], ["Si", 6.64, -9.32, -1.29], ["Si", 6.64, -9.34, -3.96], ["Si", -1.34, -14.66, -3.95], ["Si", 1.33, -17.35, -1.29], ["Si", 3.98, -14.68, 1.37], ["Si", 3.99, -14.67, -1.28], ["Si", 6.64, -12.01, 1.36], ["Si", 6.64, -12.01, -1.28], ["Si", -1.34, -17.33, -1.28], ["Si", -1.34, -17.33, -3.95], ["Si", 1.32, -14.65, -1.29], ["Si", 6.66, -14.7, 1.37], ["Si", -6.65, -12.03, -6.67], ["Si", 9.32, -12.03, 1.36], ["Si", -3.97, -9.33, -6.65], ["Si", -3.97, -12.04, -6.66], ["Si", -1.34, -9.34, -3.97], ["Si", -1.34, -9.34, -6.63], ["Si", 1.32, -6.67, -3.98], ["Si", -1.33, -12.01, -3.97], ["Si", 1.33, -9.33, -1.3], ["Si", 1.33, -9.35, -3.97], ["Si", 3.99, -6.67, -1.31], ["Si", 4.0, -6.69, -3.98], ["Si", -3.96, -12.02, -3.97], ["Si", -1.32, -14.67, -1.29], ["Si", 1.34, -11.99, 1.36], ["Si", 1.33, -12.01, -1.29], ["Si", 3.98, -9.34, 1.36], ["Si", 3.99, -9.34, -1.3], ["Si", -3.98, -14.67, -1.28], ["Si", -3.98, -14.69, -3.97], ["Si", -1.33, -11.99, -1.3], ["Si", 1.36, -14.68, 1.38], ["Si", 3.98, -12.04, 4.01], ["Si", 3.99, -12.01, 1.37], ["Si", 6.58, -9.42, 3.99], ["Si", 6.65, -9.35, 1.37], ["Si", -1.24, -14.6, 1.34], ["Si", 1.33, -4.03, -3.99], ["Si", -6.67, -9.46, -4.09], ["Si", -1.23, -17.45, 1.32], ["Si", -4.02, -6.69, -3.97], ["Si", -4.0, -9.36, -3.98], ["Si", -1.32, -6.69, -1.31], ["Si", -1.32, -6.69, -3.98], ["Si", 1.27, -4.04, -1.39], ["Si", -3.96, -12.02, -1.3], ["Si", -1.32, -9.34, 1.36], ["Si", -1.31, -9.35, -1.31], ["Si", 1.33, -6.67, 1.36], ["Si", 1.34, -6.68, -1.32], ["Si", -6.56, -12.05, -1.24], ["Si", -6.56, -12.07, -4.06], ["Si", -4.01, -9.36, -1.32], ["Si", -1.31, -11.99, 1.37], ["Si", 1.33, -9.34, 4.03], ["Si", 1.34, -9.34, 1.36], ["Si", 4.0, -6.66, 4.02], ["Si", 4.0, -6.68, 1.36], ["Si", -3.96, -12.0, 1.4], ["Si", -1.34, -14.64, 3.93], ["Si", -3.83, -3.99, -1.33], ["Si", 1.36, -12.0, 4.06], ["Si", 4.02, -9.35, 6.65], ["Si", 3.99, -9.35, 4.02], ["Si", -3.97, -14.72, 3.98], ["Si", -4.04, -14.62, 1.35], ["Si", -1.31, -11.99, 4.05], ["Si", -9.28, -9.38, -4.01], ["Si", -6.72, -6.7, -1.28], ["Si", -6.65, -9.47, -1.24], ["Si", 3.96, -14.66, -9.28], ["Si", -3.95, -6.79, -1.36], ["Si", 6.62, -12.0, -9.25], ["Si", -1.3, -4.03, -1.32], ["Si", -9.3, -9.4, -1.33], ["Si", -3.96, -9.35, 1.37], ["Si", 6.62, -14.64, -6.6], ["Si", -1.33, -6.7, 1.34], ["Si", 9.29, -11.99, -6.57], ["Si", 1.27, -4.04, 1.41], ["Si", 1.32, -17.35, -9.22], ["Si", 3.98, -19.99, -6.57], ["Si", 6.56, -17.24, -3.91], ["Si", -1.31, -9.34, 4.04], ["Si", 9.28, -14.64, -3.94], ["Si", 1.34, -6.68, 4.01], ["Si", 1.3, -19.99, -6.57], ["Si", -6.64, -12.02, 1.38], ["Si", 3.96, -17.31, -6.59], ["Si", 6.49, -20.01, -3.92], ["Si", 3.95, -9.32, -9.28], ["Si", 9.37, -17.26, -3.89], ["Si", 11.89, -14.78, -1.31], ["Si", 11.97, -14.69, -3.9], ["Si", 3.98, -19.93, -3.96], ["Si", -1.3, -14.76, -11.93], ["Si", 1.3, -11.99, -9.31], ["Co", -0.01, -16.06, -10.57], ["Co", 2.65, -13.34, -10.7], ["Co", 5.33, -10.64, -10.59], ["Co", -0.02, -18.67, -7.9], ["Co", 2.64, -15.98, -7.94], ["Co", 5.29, -13.33, -7.95], ["Co", 7.95, -10.67, -7.9], ["Co", 2.63, -18.64, -5.26], ["Co", 5.29, -15.96, -5.27], ["Co", 7.96, -13.33, -5.26], ["Co", 5.28, -18.64, -2.6], ["Co", 7.97, -15.99, -2.6], ["Co", 10.62, -13.35, -2.59], ["Co", -2.69, -13.34, -10.72], ["Co", -2.68, -15.99, -7.96], ["Co", -0.02, -13.34, -7.99], ["Co", 2.63, -10.68, -7.98], ["Co", 5.28, -8.02, -7.94], ["Co", -0.02, -15.99, -5.28], ["Co", 2.63, -13.32, -5.29], ["Co", 5.29, -10.67, -5.28], ["Co", -0.03, -18.65, -2.61], ["Co", 2.64, -15.98, -2.61], ["Co", 5.3, -13.33, -2.61], ["Co", 7.96, -10.66, -2.61], ["Co", 5.31, -16.01, 0.05], ["Co", 7.97, -13.35, 0.05], ["Co", -5.32, -13.35, -7.99], ["Co", -2.67, -10.68, -7.98], ["Co", -2.65, -13.35, -5.3], ["Co", -0.01, -10.67, -5.3], ["Co", 2.64, -8.01, -5.3], ["Co", -2.67, -16.0, -2.61], ["Co", -0.01, -13.33, -2.62], ["Co", 2.65, -10.67, -2.62], ["Co", 5.31, -8.0, -2.63], ["Co", 0.02, -16.0, 0.04], ["Co", 2.66, -13.33, 0.04], ["Co", 5.31, -10.67, 0.04], ["Co", 5.32, -13.36, 2.68], ["Co", 7.99, -10.7, 2.69], ["Co", -5.27, -10.71, -5.34], ["Co", -2.68, -8.01, -5.29], ["Co", -5.29, -13.35, -2.63], ["Co", -2.67, -10.67, -2.64], ["Co", 0.0, -8.01, -2.64], ["Co", 2.66, -5.35, -2.66], ["Co", -2.64, -13.33, 0.05], ["Co", 0.01, -10.67, 0.03], ["Co", 2.66, -7.99, 0.03], ["Co", -2.63, -16.05, 2.57], ["Co", 0.04, -13.3, 2.72], ["Co", 2.66, -10.67, 2.71], ["Co", 5.32, -8.01, 2.69], ["Co", 5.31, -10.71, 5.33], ["Co", -7.96, -10.8, -2.67], ["Co", -5.45, -8.05, -2.67], ["Co", -2.65, -5.38, -2.66], ["Co", -5.28, -10.7, 0.06], ["Co", -2.66, -8.04, 0.01], ["Co", 0.0, -5.36, 0.02], ["Co", -5.32, -13.34, 2.72], ["Co", -2.63, -10.67, 2.72], ["Co", 0.01, -8.01, 2.7], ["Co", 2.67, -5.34, 2.69], ["Co", -2.66, -13.38, 5.33], ["Co", 0.02, -10.66, 5.46], ["Co", 2.69, -7.99, 5.34], ["Co", -10.6, -8.05, -2.67]]}, "notes_on_the_results": {"doubts": ["In r²SCAN, PBEsol and LDA a higher range of η moves the value by over 20%.", "The perfect crystal should give zero, but gives 0.39 µΩ·cm in PBEsol and 0.4 µΩ·cm in LDA, as the fit can take low transitions between a crystal's own bands for scattering. This value may be too high by about as much."]}, "run_times": ["relaxations with the learned potential PET-MAD, and not DFT, 5 runs (55 to 213 atoms): 40 to 60 s each on 4 vCPUs (AMD EPYC).", "PBEsol test for moments, in VASP, 4 runs (207 to 213 atoms): 1,749 to 2,109 s each on 32 vCPUs (AMD EPYC, Intel Xeon).", "PBEsol relaxation, in VASP, 6 runs (207 to 213 atoms): 724 to 3,755 s each on 32 vCPUs (AMD EPYC, Intel Xeon).", "r²SCAN single point with optical matrix elements, in VASP, 6 runs (207 to 213 atoms): 1,661 to 3,896 s each on 32 vCPUs (AMD EPYC, Intel Xeon).", "PBEsol single point with optical matrix elements, in VASP, 6 runs (207 to 213 atoms): 1,045 to 2,700 s each on 32 vCPUs (AMD EPYC, Intel Xeon).", "LDA single point with optical matrix elements, in VASP, 6 runs (207 to 213 atoms): 1,240 to 1,975 s each on 32 vCPUs (AMD EPYC, Intel Xeon)."]}